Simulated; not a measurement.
{"formula": "Cu12Sb4S13", "space_group": "I-43m", "property": "relaxed structure and formation energy", "method": {"name": "r²SCAN", "program": "dft", "known_error": "On compounds other than oxides and halides in our tests, it missed measured formation enthalpies by 0.06 eV per atom and volumes by 1.6% on average. Its competing phases and elements may have used any of our builds. Put on one zero, their energies agreed within 0.13 meV per atom in nine of ten, but about one magnetic run in fifty ended in another state."}, "notes": ["A learned potential took the relaxation's first steps, and DFT finished it. No distortion of lower symmetry was looked for, except any that an order of spins or orbitals brings, so the crystal may be unstable against one.", "The values with spin–orbit coupling rest on a further run, with no atom moved and the spins started along c. All the others leave it out.", "The hull is built from a list of measured and predicted phases of these elements, in the same method. Most of those were relaxed by a learned potential and then loosely by DFT, which in a few left the potential's cell as it was.", "In our tests the cohesive energies of 22 transition metals missed by 0.4 eV per atom on average, and a compound carries its elements' errors in proportion.", "The states at the Fermi level are averaged over about 0.1 eV.", "A label such as Cu1 counts that element's sites, in the structure's order.", "The formation energy is relative to fcc Cu, rhombohedral Sb and orthorhombic S₈.", "Our list of phases has no other structure of this formula, so none was compared."], "caution": "Some of these results are doubtful; see the notes after them.", "values": {"formation_energy_eV_per_atom": -0.31, "energy_above_hull_meV_per_atom": 12, "cohesive_energy_eV_per_atom": 3.6, "band_gap_eV": 0.0, "states_at_fermi_level_per_eV_per_atom": 0.6, "unenhanced_sommerfeld_coefficient_mJ_per_K2_per_mol_of_atoms": 1.42, "density_g_per_cm3": 5.06, "volume_Å3_per_atom": 18.87, "magnetic_order": "ferromagnetic", "kind_of_order_is_decided_in_this_method": true, "net_moment_μB_per_formula_unit": 1.97, "formation_energy_with_spin_orbit_eV_per_atom": -0.308, "band_gap_with_spin_orbit_eV": 0.0, "states_at_fermi_level_with_spin_orbit_per_eV_per_atom": 0.62, "dimensions_of_bonding": 3, "is_polar": false, "nearest_neighbours_Å": {"Cu–S": 2.24, "Sb–S": 2.46}, "neighbours": {"Cu1": "4 S at 2.30 Å [CuS₄ tetrahedron]", "Cu2": "3 S (2 at 2.24 and 1 at 2.29 Å) [distorted CuS₃ trigonal plane]", "Sb": "3 S at 2.46 Å [SbS₃ trigonal pyramid]", "S1": "6 Cu at 2.29 Å", "S2": "3 Cu (1 at 2.24 and 2 at 2.30 Å) and 1 Sb at 2.46 Å"}, "shortest_distances_of_other_pairs_Å": {"Cu–Cu": 3.24, "Cu–Sb": 3.33}, "lowest_mixture_of_other_formulas": [{"formula": "Cu9Sb4S12", "space_group": "R3", "share_of_atoms": 0.862, "formation_energy_eV_per_atom": -0.347, "structure_is_by_analogy": true}, {"formula": "Cu3S2", "space_group": "P-42_1m", "share_of_atoms": 0.086, "formation_energy_eV_per_atom": -0.267, "structure_is_by_analogy": true}, {"formula": "Cu", "share_of_atoms": 0.052}], "energy_above_that_mixture_meV_per_atom": 12}, "measured": ["Measured at 295 K: a = 10.329 Å (Pfitzner et al., Acta Crystallographica B, 1997; COD 2101864). The relaxed volume is 0.7% smaller. In the measured cell, the relaxed fractional coordinates put every atom within 0.05 Å of its measured place.", "The measured enthalpy of formation is −0.332 eV per atom, at 298 K, by electromotive force measurements, taken here to be of the form with space group I-43m (quoted by Babanly et al., Kimya Problemleri, 2024).", "The measured bulk modulus is 56.4 GPa, by x-ray diffraction under pressure (Bu et al., Nature Communications, 2022).", "The measured standard entropy is 37.7 ± 1 J/(K·mol of atoms), at 298 K, by electromotive force measurements (quoted by Babanly et al., Kimya Problemleri, 2024).", "The measured linear thermal expansion is about 13.4 × 10⁻⁶/K, from 295 to 573 K, by x-ray diffraction (quoted by Chetty et al., Physical Chemistry Chemical Physics, 2014). Expansion usually quickens as a crystal warms, so a value that takes in higher temperatures tends to lie above the one at 300 K.", "A measured enthalpy of formation is usually for about 298 K, and from the elements in their standard states. It includes zero-point motion and the heat that the compound and its elements take up from 0 K, which a calculated formation energy leaves out.", "Measured: density 4.97 g/cm³ (tetrahedrite, natural mineral).", "Measured: density 4.99 g/cm³ (tetrahedrite, calculated from X-ray cell).", "Measured: density 5.024 g/cm³ (tetrahedrite, 299 K, X-ray cell volume).", "Measured: formation enthalpy -929.8 kJ/mol (powder, 298 K, EMF with a Cu+ solid electrolyte).", "Measured: formation enthalpy -929 kJ/mol (at 298 K, by electromotive force measurements).", "Measured: volume 19.00 Å³/atom (295 K, diffraction)."], "structure": {"cell": {"a": 10.306}, "sites": [["Cu", "12d", 0.25, 0.5, 0], ["Cu", "12e", 0.2222, 0, 0], ["Sb", "8c", 0.2286, 0.2286, 0.2286], ["S", "2a", 0, 0, 0], ["S", "24g", 0.1163, 0.1163, 0.635]], "relaxed_in": "r²SCAN", "before_relaxation": {"source": "a measured one from the Crystallography Open Database", "space_group": "I-43m", "cell": {"a": 10.329}, "sites": [["Cu", "12d", 0.25, 0.5, 0], ["Cu", "12e", 0.2178, 0, 0], ["Sb", "8c", 0.2313, 0.2313, 0.2313], ["S", "2a", 0, 0, 0], ["S", "24g", 0.116, 0.116, 0.6369]]}}, "notes_on_the_results": {"notes": ["Through its 4 S, Cu1 shares corners with 8 Cu (Cu–S–Cu 105 to 116°) and 4 Sb. Through its 3 S, Cu2 shares corners with 9 Cu (Cu–S–Cu 90 to 180°) and 2 Sb. Through its 3 S, Sb shares corners with 9 Cu.", "The relaxed crystal is itself among the listed phases, one from the Materials Project, and the Materials Project or the COD lists a sample in its space group.", "DFT often gives a metal weak moments that the real one lacks, so this one's may not be real.", "The Cu ions lie on a symmetry axis and, by a rough count from the net moment, may have their d level partly filled. Uniform strains that split it led to no clearly lower state, but no run started from a Jahn–Teller distortion that alternates from ion to ion. So r²SCAN could have missed a gap that needs such a distortion, or an order of the orbitals or charges.", "Its Fermi level lies about 0.2 eV below a gap of about 1.3 eV, with 2 holes between them for every 29 atoms."]}, "run_times": {"relaxation_and_ground_state": ["r²SCAN single point, 7 runs (29 atoms): from 17 s (4×4×4 k-mesh, light settings) to 26 s (3×3×3 k-mesh, spin-polarised, light settings) on 4 vCPUs (AMD EPYC), summing to 2.7 min.", "r²SCAN single point, 11 runs: from 23 s (29 atoms, 4×4×4 k-mesh, spin-polarised, light settings) to 1.8 min (29 atoms, 6×6×6 k-mesh, spin-polarised) on 16 vCPUs, summing to 11 min.", "r²SCAN relaxation (29 atoms, 5×5×5 k-mesh, spin-polarised, 5 steps): 45 s on 16 vCPUs (AMD EPYC).", "r²SCAN single point (29 atoms, 3×3×3 k-mesh, spin-polarised, light settings): 77 s on 16 vCPUs (Intel Xeon).", "r²SCAN single point with band energies, 3 runs (29 atoms, 6×6×6 k-mesh, spin-polarised): from 44 s (bands at 31 k-points) to 87 s (bands at 29 k-points) on 16 vCPUs, summing to 3.5 min.", "r²SCAN single point with density of states (29 atoms, 32 k-points, 256-point k-mesh for the density of states, spin-polarised): 57 s on 16 vCPUs (AMD EPYC).", "r²SCAN+SOC single point with density of states (29 atoms, 32 k-points, 256-point k-mesh for the density of states): 18 min on 16 vCPUs (Intel Xeon).", "Together these used 9.7 vCPU-hours."]}}